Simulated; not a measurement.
{"formula": "NiCr2Te4", "space_group": "Fd-3m", "property": "magnetic moments under pressure", "method": {"name": "r²SCAN, from cells of slightly less and more volume with the shape and atoms relaxed, at 0 K", "program": "dft", "known_error": "In our tests of r²SCAN on three strongly magnetic metals, the net moment's fall with pressure was within 12% of the measured one in two of them, but three times too small in YFe₂, and in 29 crystals whose d ln m/d ln V was 1 or more, another meta-GGA found no magnetic order in half, and typically differed by a factor of two in the rest."}, "notes": ["The values leave out spin–orbit coupling.", "The remaining notes are on the crystal's structure and ground state.", "r²SCAN can give a metal moments that are too large, or that the real one lacks, and can choose the wrong order."], "values": {"log_moment_slope_with_log_volume": 1.0, "hydrostatic_bulk_modulus_GPa": 60.3}, "structure": {"origin_choice": 2, "cell": {"a": 11.088}, "sites": [["Ni", "8a", 0.125, 0.125, 0.125], ["Cr", "16d", 0.5, 0.5, 0.5], ["Te", "32e", 0.2539, 0.2539, 0.2539]], "relaxed_in": "r²SCAN", "starting_structure": "a calculated one, made by putting other elements into a structure from the Materials Project or the Crystallography Open Database and relaxing it with the learned potential PET-OMat"}, "ground_state": {"method": "r²SCAN", "program": "dft", "energy_above_hull_meV_per_atom": 32, "magnetic_order": "ferrimagnetic"}, "notes_on_the_results": {"notes": ["With 2% less and more volume (steps of 0.02 in ln V), and the shape and atoms relaxed, in the same magnetic order, the pressure changes by +1.27 and −1.14 GPa, which is a bulk modulus of 60.3 GPa.", "The integral of the spin density's size, which is 1.22 μB per atom, changes by −2.08% when squeezed and by +1.93% when stretched, so d ln m/d ln V is 1.00. The net moment changes by +0.086 and −0.063 μB per formula unit."]}, "run_times": {"this_property": ["r²SCAN relaxation in a fixed cell, 3 runs (14 atoms, 7×7×7 k-mesh, spin-polarised): from 19 s (2 steps) to 25 s (3 steps) on 16 vCPUs (AMD EPYC), summing to 66 s."]}}